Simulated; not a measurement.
{"formula": "Ba5(BO3)3(CN)", "space_group": "C222_1", "property": "lattice thermal conductivity", "of": {"temperature_K": 300}, "method": {"name": "the phonons' Boltzmann equation with three-phonon, four-phonon and isotope scattering, and wave-like tunnelling between branches, on forces from r²SCAN", "program": "The DFT code, phono3py 4.13 and FourPhonon 1.3, with our own scripts for the force constants", "known_error": "In our tests near 300 K, some in PBEsol, crystals that were too anharmonic for this method or had imaginary modes came out at 0.3 to 4 times the measured value."}, "notes": ["The crystal is taken as perfectly ordered, and any mixing of its elements on one kind of site, as in a solid solution, would usually lower the conductivity, and greatly if their masses differ widely.", "An element's sites are numbered in the order in which the structure lists them.", "Wavevectors q are in the reciprocal axes of the conventional cell. After ≡ comes the shortest equivalent one.", "The remaining notes are on the crystal's structure and ground state.", "The gap in r²SCAN is typically 20 to 30% too narrow, by our tests."], "caution": "Some of these results are doubtful; see the notes after them.", "values": {"conductivity_W_per_m_K": null}, "structure": {"cell": {"a": 10.475, "b": 14.746, "c": 8.013}, "sites": [["Ba", "4a", 0.2412, 0, 0], ["Ba", "4b", 0, 0.3609, 0.25], ["Ba", "4b", 0, 0.6449, 0.25], ["Ba", "8c", 0.1361, 0.1282, 0.434], ["B", "4a", 0.6268, 0, 0], ["B", "8c", 0.1948, 0.2102, 0.0306], ["C", "4b", 0, 0.8835, 0.25], ["O", "4a", 0.494, 0, 0], ["O", "8c", 0.1209, 0.1484, 0.117], ["O", "8c", 0.1448, 0.2941, 0.9912], ["O", "8c", 0.1799, 0.3119, 0.488], ["O", "8c", 0.1909, 0.4984, 0.1511], ["N", "4b", 0, 0.9629, 0.25]], "relaxed_in": "r²SCAN", "starting_structure": "a calculated one from the Materials Project"}, "ground_state": {"method": "r²SCAN", "program": "dft", "energy_above_hull_meV_per_atom": 20, "magnetic_order": "none"}, "notes_on_the_results": {"notes": ["The conductivity isn't settled, since the calculation gives its phonons a mean width of 52.9% of their frequencies, counting none as over 100%, which is too wide for the method, whose limit is 8%. That width may be the method's error, since the crystal has stiff bonds, with phonons up to 2118 cm⁻¹, and where such bonds swing, as in a molecular ion, this method can overstate four-phonon scattering. Without four-phonon scattering, whose calculated rates are unsure once they are so high, the mean width would be 3.5%. The fitted force constants give no imaginary phonon.", "The mesh of phonons is too coarse for it. The solution itself came to 0.81 W/(m K), as a mean over directions. That and the figures below may be far off, and count as no values. In our tests, crystals that were too anharmonic mostly came out at 0.4 to 0.9 times their measured conductivities, but CuI at 4 times. The force constants were fitted to the forces in 70 randomly displaced supercells, with Born charges found by perturbation theory with r²SCAN.", "By direction, the solution came to 0.49 W/(m K) along a, 1.47 along b and 0.47 along c.", "The heat capacity is 1.86 MJ/(m³ K). In displacements as large as classical thermal motion's, the cubic forces are 16% of the harmonic ones. The strongest bonds set that figure, which says little of a loosely held atom. Over all the modes, most of which carry little heat, the phonons' widths are on average 52.9% of their frequencies, and would be 3.5% without four-phonon scattering. Four-phonon collisions make 68% of the scattering of those that carry the heat.", "Half of the heat is carried by phonons below 36 cm⁻¹, and nine tenths below 244, in a spectrum that reaches 2118 and whose widest gap runs from 1319 to 2118. Half is carried by free paths of over 3.3 nm, in modes that hold 0.26% of the heat capacity. Half is carried by phonons that are faster than 2.0 km/s, and half by those that live longer than 1.7 ps. These medians follow whichever modes still carry the heat, so more scattering can raise them. Those figures are of the mean over directions. In the worst one, half of the heat is carried by modes that hold 0.10% of the heat capacity, and the carriers' velocities have a median component that way of 1.9 km/s, and their lifetimes a median of 3.3 ps. In the best, those are 0.19%, 1.4 km/s and 1.2 ps.", "By frequency, in steps of 100 cm⁻¹ from zero, the shares of the heat are 86, 1, 6, 0, 0 and 4%, with 2% above 600. By branch, counted from the lowest at each wavevector, the first 6 carry 10, 37, 31, 1, 0 and 2%, and the other 108 together 19%.", "These are the 8 modes with the largest shares of the heat on this mesh of 150 wavevectors, each with its number of equivalent wavevectors, its frequency, speed and lifetime, and their joint share: branch 3 at q = (0, 0, 1/5), ×2, 37 cm⁻¹, 4.1 km/s, 3.7 ps, 11.9%; branch 2 at q = (1/5, 1/3, 1/5), ×8, 30 cm⁻¹, 2.2 km/s, 2.5 ps, 6.1%; branch 3 at q = (0, 1/3, 0), ×2, 33 cm⁻¹, 4.1 km/s, 2.1 ps, 5.8%; branch 2 at q = (0, 0, 1/5), ×2, 19 cm⁻¹, 2.3 km/s, 5.7 ps, 5.5%; branch 2 at q = (0, 1/3, 1/5), ×4, 25 cm⁻¹, 2.0 km/s, 4.1 ps, 4.9%; branch 2 at q = (1/5, 0, 1/5), ×4, 25 cm⁻¹, 2.2 km/s, 3.3 ps, 4.8%; branch 2 at q = (1/5, 0, 0), ×2, 14 cm⁻¹, 2.0 km/s, 8.3 ps, 4.4%; branch 3 at q = (1/5, 0, 1/5), ×4, 46 cm⁻¹, 3.6 km/s, 0.85 ps, 3.3%. The modes nearest Γ also stand for the longer waves that the mesh misses, so their shares, and those of the lowest frequencies, depend on the mesh. The four-phonon rates are sampled at random, so the lifetime and share of a mode that is scattered mostly that way can be far off.", "It would be 61% higher without four-phonon scattering, 1% higher with one isotope of each element, and the same by relaxation times. Tunnelling between modes gives 87% of it, or 0.71 W/(m K), which is left out of the shares of the heat above. Our own correction for the longest sound waves, which phono3py's mesh samples poorly, gives 3% of the conductivity. In grains of 100 nm, whose walls scatter every phonon, it is 0.80 W/(m K), or 99% as much. That includes 0.71 W/(m K) of tunnelling, which was calculated again with the walls' scattering added to the modes' widths. Of the heat in those grains, tunnelling aside, half is carried below 36 cm⁻¹ and nine tenths below 254, and the lowest three branches carry 76%. With tunnelling, the conductivity within such a grain is 0.48 W/(m K) along a, 1.47 along b and 0.46 along c. Tunnelling isn't calculated again for the mean values without four-phonon scattering and with one isotope of each element, but is held at 0.71 W/(m K).", "By the fitted force constants, the lowest optical mode at Γ is 53 cm⁻¹, with 85% of its kinetic energy on Ba (62% on Ba4 and 15% on Ba3); and the lowest mode of the waves that double the cell, at the zone-boundary point q = (1, 0, 0) ≡ (0, 1, 0), is 28 cm⁻¹, with 76% of its kinetic energy on Ba (37% on Ba4 and 20% on Ba1) and 19% on O. Under 40 cm⁻¹ the fit can be off by tens of cm⁻¹, and can hide a weak instability. A mode can be low because its atoms are heavy, so these shares needn't show which atom is held most loosely.", "At 300 K its phonons are strongly damped. Heat then also shifts their frequencies, which is left out, and can change the value by a third or more. The widths and the four-phonon share may be too high, and the conductivity too low, since the crystal has stiff bonds, with phonons up to 2118 cm⁻¹, and where such bonds swing, as in a molecular ion, this method can overstate four-phonon scattering.", "A separate calculation of its harmonic spectrum, by frozen waves, found no imaginary mode at its own wavevectors."]}, "run_times": {"this_property": ["Drawing of randomly displaced supercells: 5 s on 4 vCPUs (Intel Xeon).", "r²SCAN single point, 74 runs: from 12 s (114 atoms, 2 k-points) to 49 s (190 atoms, 2 k-points) on 16 vCPUs (AMD EPYC), summing to 30 min.", "r²SCAN DFPT permittivity and Born charges with their ground state (38 atoms, 3×3×3 k-mesh, further k-points of its own for the field's response): 32 s on 16 vCPUs (AMD EPYC).", "phono3py and FourPhonon, phonon Boltzmann transport with three-phonon scattering and randomly sampled four-phonon processes, after a fit of force constants to given forces (38 atoms, 150 three-phonon q-points): 13 min on 16 vCPUs (AMD EPYC).", "Together these used 12 vCPU-hours."]}}